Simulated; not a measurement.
{"formula": "C7H12O6", "space_group": "P2_1", "property": "relaxed structure and formation energy", "method": {"name": "r²SCAN+rVV10", "program": "dft", "known_error": "On molecular and organic crystals with hydrogen in our tests, none with a Hubbard U, it put 14 formation energies 0.1 eV per atom below their measured enthalpies, and made volumes 5% too small, on average. Its competing phases and elements may have used any of our builds. Put on one zero, their energies agreed within 0.13 meV per atom in nine of ten, but about one magnetic run in fifty ended in another state."}, "notes": ["The hull is built from a list of measured and predicted phases of these elements, in the same method. Most of those were relaxed by a learned potential and then loosely by DFT, which in a few left the potential's cell as it was.", "The formation energy leaves out zero-point energy, which matters with so much hydrogen.", "The cohesive energy is relative to free atoms, and not to free molecules.", "An organic compound can lie far above the hull and still keep, since its bonds change only over high barriers.", "The groups are judged by their atoms' distances, and leave out bonds to metals.", "A label such as C1 counts that element's sites, in the structure's order.", "The formation energy is relative to graphite, H₂ molecules and O₂ molecules.", "Our list of phases has no other structure of this formula, so none was compared.", "In a crystal of molecules, the gap in r²SCAN+rVV10 was typically 35 to 45% narrower than by G₀W₀ in our tests."], "values": {"formation_energy_eV_per_atom": -0.565, "energy_above_hull_meV_per_atom": 203, "cohesive_energy_eV_per_atom": 4.53, "band_gap_eV": 4.46, "gap_is_direct": false, "least_direct_gap_eV": 4.55, "density_g_per_cm3": 1.64, "volume_Å3_per_atom": 7.8, "magnetic_order": "none", "covalent_groups_of_non_metals_per_formula_unit": {"C7H12O6": 1}, "dimensions_of_bonding": 0, "is_polar": true, "nearest_neighbours_Å": {"H–O": 0.98, "C–H": 1.09, "C–O": 1.22}, "neighbours": {"C1": "3 H at 1.09 Å and 1 C at 1.51 Å", "C2, C3 and C6": "1 H at 1.09 to 1.10 Å, 1 O at 1.40 to 1.47 Å and 2 C at 1.51 to 1.54 Å", "C4": "1 O at 1.43 Å and 3 C (1 at 1.51, 1 at 1.53 and 1 at 1.54 Å)", "C5": "2 H at 1.09 Å (109° apart), 1 O at 1.43 Å and 1 C at 1.51 Å (O–C–C 112°)", "C7": "2 O at 1.22 and 1.32 Å (118° apart) and 1 C at 1.51 Å", "H1, H2, H3, H4, H5, H6, H8 and H11": "1 C at 1.09 to 1.10 Å", "H7, H9, H10 and H12": "1 O at 0.98 Å, facing 1 O at 1.82 to 1.89 Å (O–H···O 153 to 169°)", "O1, O2, O3 and O5": "1 H at 0.98 Å and 1 C at 1.40 to 1.43 Å", "O4": "2 C at 1.32 and 1.47 Å (124° apart)", "O6": "1 C at 1.22 Å"}, "lowest_mixture_of_other_formulas": [{"formula": "H2O", "space_group": "R-3", "share_of_atoms": 0.72, "formation_energy_eV_per_atom": -1.067, "structure_is_from": "the Materials Project"}, {"formula": "C", "share_of_atoms": 0.28}], "energy_above_that_mixture_meV_per_atom": 203}, "structure": {"cell": {"a": 5.499, "b": 7.927, "c": 9.207, "beta": 103.76}, "sites": [["C", "2a", 0.0466, 0, 0.2489], ["C", "2a", 0.123, 0.2077, 0.8132], ["C", "2a", 0.1559, 0.3383, 0.5775], ["C", "2a", 0.1585, 0.3771, 0.7414], ["C", "2a", 0.271, 0.9067, 0.8258], ["C", "2a", 0.3402, 0.0888, 0.8089], ["C", "2a", 0.3671, 0.2187, 0.5698], ["H", "2a", -0.0166, 0.2682, 0.5296], ["H", "2a", 0.0191, 0.1182, 0.3034], ["H", "2a", 0.0523, 0.6518, 0.2502], ["H", "2a", 0.0454, 0.0256, 0.1326], ["H", "2a", 0.1043, 0.8769, 0.738], ["H", "2a", 0.2297, 0.9498, 0.3045], ["H", "2a", 0.2548, 0.2685, 0.0238], ["H", "2a", 0.2288, 0.8889, 0.9346], ["H", "2a", 0.3102, 0.5441, 0.5174], ["H", "2a", 0.4008, 0.5617, 0.8144], ["H", "2a", 0.5053, 0.1248, 0.8956], ["H", "2a", 0.5093, 0.8051, 0.7207], ["O", "2a", 0.0996, 0.223, 0.9613], ["O", "2a", 0.154, 0.4803, 0.4874], ["O", "2a", 0.3992, 0.4387, 0.8168], ["O", "2a", 0.4248, 0.0964, 0.6695], ["O", "2a", 0.4707, 0.7937, 0.8184], ["O", "2a", 0.4831, 0.226, 0.4718]], "relaxed_in": "r²SCAN+rVV10", "before_relaxation": {"source": "a measured one from the Crystallography Open Database", "space_group": "P2_1", "cell": {"a": 5.66, "b": 8.004, "c": 9.324, "beta": 103.15}, "sites": [["C", "2a", 0.0382, 0, 0.2448], ["C", "2a", 0.1307, 0.2106, 0.8137], ["C", "2a", 0.1588, 0.3408, 0.5802], ["C", "2a", 0.1617, 0.3784, 0.7422], ["C", "2a", 0.2731, 0.9124, 0.8243], ["C", "2a", 0.3396, 0.0924, 0.8069], ["C", "2a", 0.3645, 0.2232, 0.5704], ["H", "2a", 0.0078, 0.2798, 0.5397], ["H", "2a", 0.0155, 0.1001, 0.2956], ["H", "2a", 0.0178, 0.6599, 0.2433], ["H", "2a", 0.0255, 0.0238, 0.1412], ["H", "2a", 0.1307, 0.8856, 0.7449], ["H", "2a", 0.1948, 0.9495, 0.2903], ["H", "2a", 0.2302, 0.2762, 0.0065], ["H", "2a", 0.2331, 0.8986, 0.9205], ["H", "2a", 0.2965, 0.5285, 0.5147], ["H", "2a", 0.4046, 0.5444, 0.8116], ["H", "2a", 0.4819, 0.1249, 0.8868], ["H", "2a", 0.4904, 0.8145, 0.7322], ["O", "2a", 0.111, 0.2255, 0.9617], ["O", "2a", 0.1577, 0.4833, 0.492], ["O", "2a", 0.3962, 0.4405, 0.8133], ["O", "2a", 0.4188, 0.0993, 0.6676], ["O", "2a", 0.4679, 0.7995, 0.8174], ["O", "2a", 0.4762, 0.2309, 0.4737]]}}, "measured": ["Measured at 150 K: a = 5.660 Å, b = 8.004 Å, c = 9.324 Å and β = 103.15° (Jones et al., Acta Crystallographica E, 2007; COD 2212288). The relaxed volume is 5.2% smaller. In the measured cell, the relaxed fractional coordinates put every atom but H within 0.07 Å of its measured place, and every H within 0.22 Å. A measured place of H is often rough, above all where it was found with X-rays, which hardly see H and put it too near the atom that it is bonded to."], "notes_on_the_results": {"notes": ["DFT reaches this structure both by itself and after a learned potential has taken the relaxation's first steps. No distortion of lower symmetry was looked for, except any that an order of spins or orbitals brings, so the crystal may be unstable against one.", "Its volume ends 5% smaller than in the measured structure from which it began. The calculation leaves out thermal and zero-point expansion.", "The strongest bonds, judged by their lengths, form separate C₇H₁₂O₆ groups, and the shortest contact between those is H–O at 1.82 Å. Between atoms other than H it is O–O at 2.75 Å.", "No moments survive from a start with parallel spins.", "The band gap is indirect, from the zone-boundary point k = (0, 0, 0.5) to the zone-boundary point k = (0.5, 0, −0.5). The least direct gap lies at the zone-boundary point k = (0.5, 0, −0.5). Here k is in the reciprocal axes of the conventional cell."]}, "run_times": {"relaxation_and_ground_state": ["The learned potential PET-MAD, first guess at the structure, which DFT may not use (50 atoms): 35 s on 4 vCPUs (AMD EPYC).", "r²SCAN+rVV10 single point, 2 runs (50 atoms, 24 k-points, spin-polarised): 13 to 17 s each on 16 vCPUs (Intel Xeon).", "r²SCAN+rVV10 relaxation, 5 runs (50 atoms): from 5 s (24 k-points, 2 steps) to 54 s (24 k-points, 15 steps) on 16 vCPUs, summing to 1.9 min.", "r²SCAN+rVV10 single point with band energies, 3 runs (50 atoms, 24 k-points): from 8 s (bands at 18 k-points) to 35 s (bands at 77 k-points) on 16 vCPUs, summing to 55 s.", "Together these used 55 vCPU-minutes."]}}